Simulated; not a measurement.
{"material": "amorphous SiO₂/largely crystalline HfO₂ with an oxide layer of 75% Ti and 25% W", "family": "dipole layers between amorphous silica and largely crystalline hafnia", "design": {"dopant": "W", "codopant": "Ti", "share": 75}, "added_cations_1e14_per_cm2": {"Ti": 5.44, "W": 1.81}, "method": "Learned potentials made this structure. NEP89 quenched the two films, and PET-MAD relaxed them, and then, with every mass set to 25 u, melted the middle of the stack at 5000 K, held it at 3200 K for 4.5 ps, cooled it to 1400 K in 9 ps and then to 100 K, and relaxed it. r²SCAN at 500 eV (PAW, Γ point, dipole correction) then relaxed it for up to 12 steps, towards 0.12 eV/Å. Atoms tagged 0 stayed where the potentials put them, and those tagged 2 moved as one body. The undoped stacks' and crystalline oxides' values were calculated beforehand in the DFT code, with the same PAW files. A threshold shift is the vacuum step of a blank, which is the same stack with a layer of HfO₂, less this stack's.", "check_against_measurements": "This method missed its check: for six elements, differences between mean shifts were 0.32 V off, where 0.25 was allowed and predicting no change gives 0.44. That supports a large change's direction, and not its size. The other quantities are unchecked. Measured with Ti alone, in other stacks: about +0.25 V for 1 nm of its oxide (Maeng et al., Applied Physics Letters 96, 082905, 2010). No measured shift was compared for W.", "limits": "There is no silicon channel, gate metal or fixed charge, and the layer was put at the interface by hand. The potentials have no explicit long-range electrostatics. PET-MAD's energies favour large dipoles more than r²SCAN's do, so it probably exaggerates differences between layers. The slab's free faces can set its gap. The melt's height is fixed by an assumed volume for each oxide, which the added thickness mostly repeats.", "note": "This is one small glass. Its step scatters from glass to glass by 0.6 to 1.2 V, depending on the layer, so only the mean of many is a prediction. A state's shares are as the DFT code divides it among the atoms, and another division would give other shares.", "zero_of_the_shifts": "The blank only adds HfO₂ to HfO₂, which should shift nothing, yet its vacuum step lies 0.26 ± 0.05 V from that of the stack with no layer, for an unknown cause. So the zero of these shifts is unsure by about that much, and those from the blank were mostly more negative than the measured ones. This layer's mean shift is negative from the blank and positive from the stack with no layer, so the calculation doesn't show which way it moves a threshold.", "threshold_shift_of_all_cells_V": {"mean": -0.244, "standard_error": 0.078, "cells": 125, "mean_from_the_stack_with_no_layer": 0.011}, "r2SCAN": {"vacuum_step_hafnia_less_silica_eV": -1.607, "slab_gap_eV": 2.985, "highest_filled_state_shares": {"O": 0.94, "Si": 0.0, "Hf": 0.05, "W": 0.0, "Ti": 0.01}, "lowest_empty_state_shares": {"O": 0.2, "Si": 0.0, "Hf": 0.04, "W": 0.02, "Ti": 0.75}, "threshold_shift_V": 0.238, "largest_force_left_eV_per_angstrom": 0.065, "dopants": {"Ti": {"effective_coordination_number": 4.52, "oxygen_bond_angstrom": 1.886, "share_of_its_oxygens_on_Si": 0.12, "share_of_its_oxygens_on_Hf": 0.77}, "W": {"effective_coordination_number": 3.9, "oxygen_bond_angstrom": 1.779, "share_of_its_oxygens_on_Si": 0.0, "share_of_its_oxygens_on_Hf": 0.38}}, "Si_O_Si_bridges": 46, "oxygens_on_one_Si": 4, "O_O_bonds": 0}, "structure_from_the_learned_potentials": {"cell_angstrom": [10.5, 10.5, 30.0], "elements": "O O Si O O O O Si Si O O Si O O O Si O O Si Si Si O O Si O O O Si O O Si Si O O O O O Si Si O O O Si Si O O Si O O Si O O O O O O O O O Si O Si Si O O O O Si Si O O Si Hf O O O Hf Hf O O O Hf O Hf O Hf Hf O O Hf Hf O O O O Hf O O O O Hf Hf O Hf Hf O O O O O O O O O Hf Hf Hf Hf O O O O O Hf O O Hf O O O O Hf O O O Hf Hf O O O Hf O O O O O O O W O Ti W Ti O O O O O Ti Ti O Ti O O O O O Ti O O", "tags": "10001011101011000110110111110011001110110101000100010101111001010000100011221212111121222222212221121212211211221112122212211111111212221122122111111111111111111111111111", "positions_angstrom": [[9.577, 1.995, 11.176], [0.514, 7.755, 8.287], [7.578, 5.099, 6.325], [5.448, 2.96, 7.679], [0.272, 10.07, 11.058], [6.96, 9.418, 6.108], [8.279, 6.995, 11.717], [8.853, 3.118, 12.056], [2.608, 0.583, 9.71], [1.35, 4.02, 5.741], [0.948, 9.282, 13.721], [0.034, 3.964, 6.725], [1.257, 1.487, 9.69], [3.888, 9.2, 13.12], [3.249, 5.728, 5.971], [6.077, 6.374, 8.579], [7.47, 6.648, 5.751], [9.596, 6.15, 9.728], [10.348, 0.927, 10.265], [3.808, 7.034, 6.735], [3.935, 4.082, 11.498], [8.353, 4.365, 11.184], [5.039, 7.69, 5.906], [6.065, 2.272, 12.125], [1.852, 6.539, 14.098], [6.474, 1.593, 10.701], [5.421, 3.773, 12.148], [4.787, 8.81, 11.834], [6.71, 7.757, 8.012], [0.316, 5.029, 7.917], [6.51, 0.076, 10.046], [3.342, 1.352, 12.523], [4.504, 6.445, 8.109], [2.979, 3.756, 7.812], [7.537, 2.4, 12.863], [2.92, 0.361, 11.295], [9.708, 3.365, 13.385], [4.164, 3.02, 8.636], [8.24, 5.878, 10.58], [9.202, 8.99, 12.656], [4.05, 3.232, 5.488], [1.908, 6.148, 9.798], [5.555, 2.891, 6.073], [0.31, 8.949, 12.254], [9.461, 0.794, 8.919], [3.743, 1.508, 9.045], [9.966, 0.881, 7.39], [5.175, 9.802, 10.562], [0.534, 10.145, 7.077], [2.902, 4.169, 6.221], [2.411, 9.718, 8.816], [6.67, 6.129, 10.068], [6.595, 4.036, 5.561], [6.297, 8.465, 12.436], [0.008, 2.388, 7.113], [7.734, 9.631, 10.622], [1.984, 8.222, 16.399], [3.853, 7.703, 11.046], [1.216, 7.684, 11.701], [0.559, 6.25, 8.928], [9.084, 4.483, 6.159], [7.831, 8.54, 11.868], [1.488, 8.949, 7.731], [4.312, 3.973, 9.925], [8.576, 0.774, 6.579], [6.12, 1.372, 5.898], [6.996, 5.216, 7.86], [7.029, 0.372, 6.834], [2.517, 6.79, 11.181], [2.605, 8.134, 6.845], [6.599, 0.377, 8.458], [6.583, 7.89, 6.388], [9.19, 7.29, 17.015], [4.36, 8.162, 15.736], [6.535, 5.607, 24.504], [1.616, 0.359, 22.698], [4.179, 4.069, 20.42], [2.727, 9.106, 22.98], [5.157, 6.561, 18.25], [9.392, 3.857, 22.499], [4.34, 0.274, 15.672], [1.786, 2.364, 18.916], [5.55, 8.853, 20.176], [9.712, 3.887, 20.359], [4.092, 2.109, 24.468], [1.181, 8.945, 18.209], [0.14, 0.355, 24.085], [4.146, 0.359, 22.504], [9.341, 2.108, 24.459], [2.73, 2.108, 22.988], [7.976, 5.606, 22.976], [9.339, 5.611, 24.455], [6.536, 9.102, 24.504], [3.209, 1.994, 20.715], [1.283, 2.107, 24.512], [5.391, 0.353, 24.089], [4.143, 3.856, 22.504], [3.051, 9.088, 20.911], [8.964, 0.411, 14.804], [6.862, 3.854, 22.697], [4.13, 7.281, 20.277], [5.39, 7.354, 24.082], [0.246, 3.617, 18.448], [5.39, 3.855, 24.09], [7.978, 2.106, 22.982], [8.143, 5.594, 20.612], [0.17, 5.569, 20.616], [1.613, 3.857, 22.698], [5.922, 3.545, 19.442], [1.864, 3.782, 14.641], [9.39, 7.355, 22.493], [6.863, 0.355, 22.694], [2.99, 5.686, 20.896], [8.281, 3.633, 18.765], [4.188, 0.144, 20.463], [0.138, 3.856, 24.087], [9.311, 3.985, 17.022], [2.726, 5.608, 22.982], [1.282, 5.609, 24.506], [9.394, 0.36, 22.497], [0.103, 7.139, 18.424], [4.141, 7.354, 22.498], [6.535, 2.103, 24.508], [2.877, 9.399, 14.844], [0.998, 0.39, 18.882], [8.183, 2.216, 20.869], [9.906, 0.324, 20.332], [3.754, 0.339, 18.436], [2.975, 7.904, 18.672], [8.382, 0.462, 18.965], [10.347, 2.536, 15.826], [0.138, 7.356, 24.079], [0.229, 8.951, 20.217], [1.609, 7.357, 22.687], [4.093, 9.104, 24.454], [7.976, 9.105, 22.974], [6.787, 5.409, 19.057], [8.256, 9.203, 20.88], [6.86, 7.356, 22.687], [1.284, 9.103, 24.504], [9.644, 7.215, 20.319], [9.342, 9.107, 24.45], [4.091, 5.609, 24.46], [2.383, 2.234, 16.947], [3.041, 5.57, 16.464], [9.931, 9.262, 17.129], [7.918, 3.142, 15.819], [3.151, 5.439, 11.896], [1.651, 5.386, 15.342], [8.01, 7.733, 18.81], [7.195, 2.046, 19.33], [5.141, 0.404, 17.241], [3.782, 7.208, 17.078], [2.563, 1.06, 13.901], [8.036, 5.632, 17.28], [10.451, 5.545, 16.147], [6.028, 0.756, 19.886], [6.264, 9.563, 17.554], [1.607, 1.875, 15.462], [7.163, 9.347, 19.408], [4.966, 1.309, 12.812], [10.089, 9.552, 15.224], [2.997, 2.848, 11.973], [5.485, 5.746, 20.585], [6.144, 1.834, 17.39], [3.04, 3.867, 18.906], [9.252, 7.949, 15.156], [8.866, 2.234, 14.666], [1.27, 0.081, 15.817], [0.334, 2.178, 20.563]]}, "structure_after_r2SCAN": {"cell_angstrom": [10.5, 10.5, 30.0], "elements": "O O Si O O O O Si Si O O Si O O O Si O O Si Si Si O O Si O O O Si O O Si Si O O O O O Si Si O O O Si Si O O Si O O Si O O O O O O O O O Si O Si Si O O O O Si Si O O Si Hf O O O Hf Hf O O O Hf O Hf O Hf Hf O O Hf Hf O O O O Hf O O O O Hf Hf O Hf Hf O O O O O O O O O Hf Hf Hf Hf O O O O O Hf O O Hf O O O O Hf O O O Hf Hf O O O Hf O O O O O O O W O Ti W Ti O O O O O Ti Ti O Ti O O O O O Ti O O", "tags": "10001011101011000110110111110011001110110101000100010101111001010000100011221212111121222222212221121212211211221112122212211111111212221122122111111111111111111111111111", "positions_angstrom": [[9.595, 2.023, 11.175], [0.514, 7.755, 8.287], [7.578, 5.099, 6.325], [5.448, 2.96, 7.679], [0.289, 10.106, 11.063], [6.96, 9.418, 6.108], [8.288, 7.029, 11.702], [8.879, 3.159, 12.042], [2.603, 0.59, 9.709], [1.35, 4.02, 5.741], [0.991, 9.426, 13.728], [0.034, 3.964, 6.725], [1.259, 1.502, 9.674], [3.952, 9.304, 13.148], [3.249, 5.728, 5.971], [6.077, 6.374, 8.579], [7.47, 6.648, 5.751], [9.594, 6.164, 9.715], [10.353, 0.949, 10.26], [3.808, 7.034, 6.735], [3.969, 4.131, 11.479], [8.36, 4.395, 11.173], [5.039, 7.69, 5.906], [6.109, 2.334, 12.109], [2.007, 6.748, 14.117], [6.521, 1.636, 10.693], [5.452, 3.829, 12.132], [4.818, 8.868, 11.855], [6.71, 7.757, 8.012], [0.316, 5.029, 7.917], [6.536, 0.114, 10.052], [3.381, 1.415, 12.496], [4.504, 6.445, 8.109], [2.979, 3.756, 7.812], [7.57, 2.471, 12.866], [2.923, 0.399, 11.3], [9.772, 3.458, 13.342], [4.164, 3.02, 8.636], [8.241, 5.905, 10.571], [9.229, 9.015, 12.66], [4.05, 3.232, 5.488], [1.898, 6.19, 9.824], [5.555, 2.891, 6.073], [0.337, 9.012, 12.284], [9.461, 0.794, 8.919], [3.743, 1.508, 9.045], [9.966, 0.881, 7.39], [5.197, 9.852, 10.578], [0.534, 10.145, 7.077], [2.902, 4.169, 6.221], [2.411, 9.718, 8.816], [6.667, 6.142, 10.069], [6.595, 4.036, 5.561], [6.328, 8.509, 12.443], [0.008, 2.388, 7.113], [7.759, 9.67, 10.626], [2.049, 8.44, 16.425], [3.858, 7.769, 11.088], [1.232, 7.733, 11.742], [0.559, 6.25, 8.928], [9.084, 4.483, 6.159], [7.861, 8.576, 11.866], [1.488, 8.949, 7.731], [4.339, 3.993, 9.907], [8.576, 0.774, 6.579], [6.12, 1.372, 5.898], [6.996, 5.216, 7.86], [7.029, 0.372, 6.834], [2.526, 6.843, 11.2], [2.605, 8.134, 6.845], [6.599, 0.377, 8.458], [6.583, 7.89, 6.388], [9.295, 7.537, 17.049], [4.449, 8.402, 15.796], [6.698, 5.892, 24.534], [1.779, 0.644, 22.728], [4.297, 4.343, 20.442], [2.89, 9.391, 23.01], [5.245, 6.81, 18.283], [9.556, 4.142, 22.53], [4.408, 0.508, 15.688], [1.904, 2.627, 18.938], [5.676, 9.138, 20.208], [9.845, 4.162, 20.379], [4.256, 2.394, 24.498], [1.278, 9.216, 18.227], [0.304, 0.64, 24.115], [4.309, 0.644, 22.534], [9.504, 2.393, 24.49], [2.893, 2.394, 23.019], [8.14, 5.891, 23.006], [9.503, 5.896, 24.486], [6.699, 9.387, 24.535], [3.346, 2.277, 20.756], [1.447, 2.392, 24.542], [5.554, 0.638, 24.119], [4.306, 4.141, 22.535], [3.193, 9.373, 20.943], [9.043, 0.601, 14.791], [7.025, 4.139, 22.727], [4.256, 7.565, 20.302], [5.553, 7.639, 24.112], [0.36, 3.862, 18.458], [5.554, 4.14, 24.12], [8.142, 2.391, 23.012], [8.284, 5.865, 20.631], [0.301, 5.842, 20.627], [1.776, 4.142, 22.729], [6.049, 3.816, 19.497], [1.984, 3.984, 14.642], [9.554, 7.64, 22.523], [7.026, 0.64, 22.725], [3.131, 5.971, 20.916], [8.398, 3.879, 18.785], [4.336, 0.426, 20.503], [0.301, 4.142, 24.118], [9.411, 4.223, 17.033], [2.89, 5.893, 23.012], [1.446, 5.894, 24.536], [9.558, 0.645, 22.527], [0.218, 7.407, 18.448], [4.304, 7.639, 22.528], [6.699, 2.388, 24.538], [2.959, 9.581, 14.86], [1.08, 0.672, 18.882], [8.338, 2.474, 20.889], [10.025, 0.619, 20.35], [3.866, 0.624, 18.485], [3.089, 8.208, 18.702], [8.502, 0.735, 18.964], [10.451, 2.748, 15.843], [0.301, 7.641, 24.11], [0.344, 9.238, 20.228], [1.773, 7.642, 22.718], [4.256, 9.389, 24.485], [8.14, 9.39, 23.004], [6.9, 5.669, 19.098], [8.389, 9.5, 20.903], [7.024, 7.641, 22.717], [1.448, 9.388, 24.535], [9.773, 7.488, 20.344], [9.505, 9.392, 24.48], [4.254, 5.894, 24.49], [2.481, 2.451, 16.954], [3.115, 5.795, 16.51], [10.022, 9.516, 17.149], [8.033, 3.394, 15.824], [3.183, 5.486, 11.881], [1.764, 5.589, 15.352], [8.126, 8.017, 18.842], [7.322, 2.316, 19.348], [5.222, 0.656, 17.255], [3.854, 7.446, 17.128], [2.624, 1.172, 13.899], [8.166, 5.88, 17.337], [10.566, 5.76, 16.152], [6.172, 1.041, 19.964], [6.345, 9.823, 17.599], [1.712, 2.082, 15.468], [7.287, 9.628, 19.432], [5.004, 1.368, 12.784], [10.183, 9.771, 15.253], [3.024, 2.902, 11.943], [5.622, 6.033, 20.615], [6.231, 2.084, 17.425], [3.168, 4.12, 18.922], [9.365, 8.16, 15.186], [8.97, 2.427, 14.695], [1.354, 0.292, 15.838], [0.482, 2.459, 20.597]]}, "run_times": ["melt and quench of 2 cells with the learned potential PET-MAD, 64 runs (170 atoms): 3,708 to 6,446 s each on 4 vCPUs (AMD EPYC).", "r²SCAN relaxation, 128 runs (170 atoms): 111 to 1,023 s each on 16 vCPUs (AMD EPYC, Intel Xeon).", "HSE06 single point, 4 runs (170 atoms): 633 to 946 s each on 16 vCPUs (AMD EPYC, Intel Xeon)."]}